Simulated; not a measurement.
{"formula": "LaAuGaAl2", "space_group": "Imm2", "property": "Bader charges", "method": {"name": "r²SCAN, with Bader's analysis of the density", "program": "our DFT code", "known_error": "In our tests on over 100 crystals, our DFT code's and VASP's mean charges of an element differed by 0.01 e in the median, and by about 0.3 e at most, in perchlorates, where our DFT code's match a calculation with all the electrons."}, "notes": ["Sites are numbered by element in the order of the structure's list, and are given only where an element's atoms differ by 0.05 e or more.", "A Bader charge is not an oxidation state: in a salt it's usually smaller, and in an alloy it also counts how the atoms share the space.", "Our own script averages the atoms' charges, and gives any maximum of the density on a bond between two like atoms of a non-metal or metalloid to those atoms.", "Electrons between the atoms, as in an electride, count as an atom's unless the density has a maximum there.", "The values leave out spin–orbit coupling."], "structure": {"cell": {"a": 4.352, "b": 4.399, "c": 10.818}, "sites": [["La", "2a", 0, 0, 0], ["Au", "2a", 0, 0, 0.3648], ["Ga", "2b", 0, 0.5, 0.236], ["Al", "2a", 0, 0, 0.5951], ["Al", "2b", 0, 0.5, 0.7418]], "relaxed_in": "r²SCAN", "starting_structure": "a calculated one from the Alexandria database"}, "values": {"mean_charges_e": {"La": 1.48, "Au": -2.37, "Ga": -0.47, "Al": 0.68}, "charges_of_unlike_sites_e": {"Al1": 0.53, "Al2": 0.83}, "mean_basin_volumes_Å3": {"La": 22.8, "Au": 31.6, "Ga": 20.4, "Al": 14.4}}, "ground_state": {"method": "r²SCAN", "program": "our DFT code", "energy_above_hull_meV_per_atom": 31, "magnetic_order": "none"}, "run_times": {"this_property": ["Our DFT code, r²SCAN single point with Bader charges (5 atoms, 864 k-points): 26 s on 4 vCPUs (AMD EPYC)."]}}